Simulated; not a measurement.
{"formula": "Cu2Mg7O9", "space_group": "P-1", "property": "magnetic ground state among collinear orders", "method": {"name": "r²SCAN", "program": "dft", "known_error": "On insulators without a U in our tests, it told rightly whether a magnet has a net moment or is an antiferromagnet in 124 of 135, missed measured ordered moments by 0.4 μB on average, and gave an order to 9 of 22 that really have none. Its competing phases and elements may have used one too. Put on one zero, their energies agreed within 0.13 meV per atom in nine of ten, but about one magnetic run in fifty ended in another state."}, "notes": ["The moments are spins alone, and a site's is that within a sphere whose radius is about 0.4 of its atom's shortest bond.", "A label such as O3 counts that element's sites, in the structure's order."], "caution": "Some of these results are doubtful; see the notes after them.", "values": {"magnetic_order": "antiferromagnetic", "kind_of_order_is_decided_in_this_method": true, "net_moment_μB_per_formula_unit": 0.0, "site_moments_μB": {"Cu": [0.63, -0.63], "O3": [0.07, -0.07], "O4": [0.07, -0.07], "O5": [0.07, -0.07]}, "list_of_orders_from_another_structure_or_filling": [{"order": "parallel spins", "energy_meV_per_magnetic_atom": 0}, {"order": "spins opposed in none of the Cu–Cu pairs at 2.98 Å, none at 4.19 Å, half at 5.14 Å and none at 5.95 Å", "energy_meV_per_magnetic_atom": 2.0}, {"order": "spins opposed in none of the Cu–Cu pairs at 2.98 Å, none at 4.19 Å, none at 5.14 Å and 1/3 at 5.95 Å", "energy_meV_per_magnetic_atom": 4.9}, {"order": "spins opposed in none of the Cu–Cu pairs at 2.98 Å, none at 4.19 Å, half at 5.14 Å and 1/3 at 5.95 Å", "energy_meV_per_magnetic_atom": 6.8}, {"order": "spins opposed in half of the Cu–Cu pairs at 2.98 Å, all at 4.19 Å, 5/8 at 5.14 Å and all at 5.95 Å", "energy_meV_per_magnetic_atom": 78}, {"order": "the ground state's order (spins opposed in none of the Cu–Cu pairs at 2.98 Å, all at 4.19 Å, all at 5.14 Å and 1/3 at 5.95 Å)", "energy_meV_per_magnetic_atom": 114}]}, "structure": {"cell": {"a": 3.015, "b": 7.309, "c": 7.769, "alpha": 90.78, "beta": 98.83, "gamma": 93.35}, "sites": [["Cu", "2i", 0.1089, 0.6661, 0.2222], ["Mg", "1a", 0, 0, 0], ["Mg", "2i", 0.2341, 0.3334, 0.4474], ["Mg", "2i", 0.337, 0.0022, 0.6701], ["Mg", "2i", 0.4321, 0.6674, 0.8875], ["O", "1c", 0, 0.5, 0], ["O", "2i", 0.122, 0.1654, 0.2243], ["O", "2i", 0.2166, 0.8338, 0.442], ["O", "2i", 0.2824, 0.5081, 0.6632], ["O", "2i", 0.4987, 0.838, 0.1052]], "relaxed_in": "r²SCAN", "starting_structure": "a calculated one from the Alexandria database"}, "ground_state": {"method": "r²SCAN", "program": "dft", "energy_above_hull_meV_per_atom": 47}, "notes_on_the_results": {"notes": ["By their coarse meshes of k-points, the list's energies can be several meV off.", "The runs in the list of orders had another structure, spin state or filling of the orbitals than the ground state, so their energies don't measure the coupling of its spins.", "The crystal's relaxation began in space group C2/m with 18 atoms in the primitive cell, and didn't keep that symmetry.", "Spins are parallel out to 3.01 Å, and opposed in all of the Cu–Cu pairs at 4.14 Å and in all at 5.09 Å. The spins form alternating (001) layers, 3.4 to 4.3 Å apart. The pairs that O bridges at over 140° are Cu–O–Cu at 4.14 Å (180°), all opposed.", "This is the lowest state found from 17 collinear starts. The list's distances and energies, per Cu, are from rougher runs with fewer k-points, on the structure to which parallel spins first relaxed. With the two compared states relaxed and with the full k-points, this state lies 41 meV per Cu below parallel spins. The list leaves out further states, from +12.8 up.", "This order ends lower than in the list, after a relaxation that strains the crystal by up to 4.7% and shifts atoms by up to 0.16 Å.", "Parallel spins gain 105 meV per Cu by a distortion that changes the crystal's symmetry, to which an opposed order led, and the comparison allows for that.", "Without a U, the gap in r²SCAN of a compound with moments on an open d shell can be several times too narrow."]}}